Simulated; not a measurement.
{"formula": "Mg3CdTe4", "space_group": "P-43m", "property": "Seebeck coefficient against doping and temperature", "of": {"carriers": "electrons"}, "method": {"name": "Boltzmann equation at a constant relaxation time, on r²SCAN's bands with spin–orbit coupling and without rVV10", "program": "The DFT code and BoltzTraP2 26.3.1"}, "notes": ["BoltzTraP2 interpolated the bands from 50 k-points that symmetry leaves distinct, and misses further points near the edges by about 1 meV.", "Each mass is that of one parabolic band with as many electrons and the same conductivity or Seebeck coefficient.", "While one sign of carrier conducts, the coefficient depends on how the relaxation time changes with energy, and not on its length. The second set of values has scattering in proportion to the density of states, which in doped crystals missed measurements by more, nearly always falling short, and sometimes had the wrong sign.", "Doping only moves the Fermi level in the static crystal's bands, which is crude at 10²¹ per cm³. Phonon drag and polarons are left out, and whether the crystal can be so doped or so heated isn't calculated.", "The remaining notes are on the crystal's structure and ground state.", "The gap in r²SCAN+rVV10 is typically 20 to 30% too narrow, by our tests.", "With spin–orbit coupling a gap in r²SCAN+rVV10 is usually too narrow, so it needn't be nearer the real one than the gap without."], "caution": "Some of these results are doubtful; see the notes after them.", "structure": {"cell": {"a": 6.458}, "sites": [["Mg", "3c", 0, 0.5, 0.5], ["Cd", "1a", 0, 0, 0], ["Te", "4e", 0.253, 0.253, 0.253]], "relaxed_in": "r²SCAN+rVV10", "starting_structure": "an ordered model of a disordered alloy, made by putting other elements into a structure from the Materials Project or the Crystallography Open Database and relaxing it with the learned potential PET-OMat"}, "values": {"net_doping_per_cm3": [1e+18, 1e+19, 1e+20, 1e+21], "seebeck_coefficient_microvolt_per_K": {"300 K": [-284, -116, -47, null], "600 K": [-386, -203, -89, null], "900 K": [-460, -271, -129, null]}, "seebeck_coefficient_with_scattering_by_density_of_states_microvolt_per_K": {"300 K": [-232, -73, -11, null], "600 K": [-316, -132, -22, null], "900 K": [-372, -181, -42, null]}, "conductivity_over_relaxation_time_1e18_per_ohm_m_s": {"300 K": [0.14, 1.3, 10, null], "600 K": [0.13, 1.2, 9.7, null], "900 K": [0.11, 1.1, 9.1, null]}, "fermi_level_above_the_conduction_band_bottom_eV": {"300 K": [-0.02, 0.08, 0.29, null], "600 K": [-0.1, 0.04, 0.28, null], "900 K": [-0.2, -0.01, 0.25, null]}, "conductivity_mass_in_electron_masses": {"300 K": [0.2, 0.22, 0.28, null], "600 K": [0.22, 0.23, 0.29, null], "900 K": [0.25, 0.26, 0.31, null]}, "seebeck_mass_in_electron_masses": {"300 K": [0.19, 0.2, 0.34, null], "600 K": [0.22, 0.23, 0.34, null], "900 K": [0.26, 0.27, 0.35, null]}, "highest_power_factor_over_relaxation_time_1e10_W_per_m_K2_s": {"300 K": 2.2, "600 K": 7.7, "900 K": 17}, "doping_at_that_power_factor_per_cm3": {"300 K": 9e+19, "600 K": 1e+20, "900 K": 4e+20}, "seebeck_coefficient_at_that_power_factor_microvolt_per_K": {"300 K": -49, "600 K": -84, "900 K": -79}, "with_a_coefficient_of_at_least_100_microvolt_per_K": {"highest_power_factor_over_relaxation_time_1e10_W_per_m_K2_s": {"300 K": 1.8, "600 K": 7.5, "900 K": 16}, "doping_at_that_power_factor_per_cm3": {"300 K": 8e+18, "600 K": 7e+19, "900 K": 2e+20}, "seebeck_coefficient_at_that_power_factor_microvolt_per_K": {"300 K": -127, "600 K": -100, "900 K": -101}}, "gap_of_these_bands_eV": 2.2}, "ground_state": {"method": "r²SCAN+rVV10", "program": "dft", "energy_above_hull_meV_per_atom": 2, "magnetic_order": "none"}, "notes_on_the_results": {"notes": ["The bands have a gap of 2.20 eV, against a gap of 2.45 eV without spin–orbit coupling.", "Within 0.3 eV of their bottom, the conduction bands have minima at Γ (one valley) and at R (one valley, 0.20 eV higher). Valleys with a barrier of under 15 meV between them count as one.", "A null Seebeck coefficient at one doping is where the Fermi level would lie over 0.5 eV beyond the gap, which wasn't calculated.", "The highest power factor is sought among the dopings of 10¹⁷ to 10²¹ per cm³ that give the coefficient the carriers' own sign, and leave the Fermi level within 0.5 eV of the gap. At 900 K it is still rising at one of those limits. At 300, 600 and 900 K its coefficient is under 100 μV/K in size, so the carriers' own conduction of heat would leave a poor thermoelectric."], "on_the_method": {"known_error": "In our only tests with gaps over 1 eV in r²SCAN, on three oxides and TiCoSb, whose gaps reach 2.2 eV, it fell short of all 14 measured coefficients, typically by a third."}}, "run_times": {"this_property": ["r²SCAN single point, 2 runs (8 atoms): 12 s (32 k-points) and 12 s (128 k-points) on 4 vCPUs (Intel Xeon).", "r²SCAN single point with band energies, 2 runs (8 atoms, 32 k-points): 8 s (bands at 2 k-points) and 13 s (bands at 19 k-points) on 4 vCPUs (Intel Xeon).", "r²SCAN+SOC single point with band energies, 2 runs (8 atoms, 32 k-points): 19 s (bands at 2 k-points) and 30 s (bands at 14 k-points) on 4 vCPUs.", "r²SCAN+SOC single point with band energies, 2 runs (8 atoms, 32 k-points): 12 s (bands at 16 k-points) and 20 s (bands at 46 k-points) on 16 vCPUs (AMD EPYC).", "BoltzTraP2, band interpolation and Boltzmann transport (8 atoms, 26 bands, 50 irreducible k-points): 8 s on 4 vCPUs (AMD EPYC).", "BoltzTraP2, band interpolation and search for valleys (8 atoms, 26 bands, 50 irreducible k-points): 4 s on 4 vCPUs (AMD EPYC).", "Together these used 16 vCPU-minutes."]}}